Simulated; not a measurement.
{"formula": "NaTlS3", "space_group": "Cm", "property": "refractive index and optical absorption", "method": {"name": "r²SCAN+rVV10 by independent particles, moved to HSE06's gap, without excitons, local fields, phonons or spin–orbit coupling", "program": "dft", "known_error": "In our tests on 54 crystals with direct gaps over 1.2 eV, it missed the refractive index measured below the gap by 3% on average, while Abbe numbers were about a quarter too high, and absorption near the edge was often only half the measured."}, "notes": ["Local fields, which are strong in a molecule or a molecular ion, would lower the index most along its bonds, and can halve the birefringence. If p, d or f levels of Tl form a band edge, spin–orbit coupling mixes them, which can shrink the spread between polarisations.", "The onsets share the error of HSE06's gap. In our tests on 56 compounds of Tl, Pb or Bi, HSE06 without spin–orbit coupling missed the measured gap by 0.5 eV on average, and was usually too wide.", "Coordinates of k are in the reciprocal axes of the conventional cell.", "The remaining notes are on the crystal's structure and ground state.", "The gap in r²SCAN+rVV10 is typically 20 to 30% too narrow, by our tests.", "With spin–orbit coupling a gap in r²SCAN+rVV10 is usually too narrow, so it needn't be nearer the real one than the gap without."], "caution": "Some of these results are doubtful; see the notes after them.", "structure": {"cell": {"a": 8.555, "b": 7.059, "c": 4.406, "beta": 108.47}, "sites": [["Na", "2a", 0, 0, 0], ["Tl", "2a", 0.4376, 0, 0.68], ["S", "2a", 0.7374, 0, 0.3856], ["S", "4b", 0.2633, 0.2618, 0.1218]], "relaxed_in": "r²SCAN+rVV10", "starting_structure": "a calculated one from the Alexandria database"}, "values": {"refractive_index_at_long_wavelengths": 2.49, "electronic_permittivity": 6.22, "refractive_index_at_589_nm": 3.01, "refractive_index_at_589_nm_by_polarisation": {"at 32° from a": 2.71, "along b": 3.04, "at 13° from c": 3.26}, "birefringence_at_long_wavelengths": 0.394, "birefringence_at_589_nm": 0.558, "abbe_number": null, "onset_of_direct_absorption_at_1_per_μm_eV": 2.13, "onset_above_band_gap_eV": 0.2, "onset_of_direct_absorption_at_10_per_μm_eV": 2.31, "direct_absorption_at_589_nm_per_μm": 0, "efficiency_of_an_ideal_solar_cell_0.5_μm_thick_by_direct_absorption_percent": 17.7}, "ground_state": {"method": "r²SCAN+rVV10", "program": "dft", "energy_above_hull_meV_per_atom": 53, "magnetic_order": "none"}, "notes_on_the_results": {"notes": ["Every transition is moved up by 0.55 eV, which makes the least direct gap 2.12 eV, as in HSE06. The band gap in HSE06 is 1.93 eV, and without phonons nothing is absorbed between the two.", "The transition across r²SCAN+rVV10's least direct gap, at a point near k = (0.6, 0, 0.37), is allowed: its Kane energy 2|p|²/m is 1.17 eV, as a mean over polarisations.", "Some polarisation reaches 1 per μm at 2.12 eV, and at 2.26 eV all of them do, a spread of 0.14 eV. The first polarisation lies at 7° from c and the last along b, 90° apart.", "Up to 9 eV, the mean ε₂, smoothed by 0.1 eV, has 5 peaks, of which the lowest in energy and the most prominent are 3.4 at 2.5 eV, 6.5 at 4.3 eV, 6.3 at 5.3 eV and 6.6 at 7.6 eV.", "The mean index rises by 0.0199 from 656 to 486 nm, for an Abbe number of 101.5, which doesn't count, since the crystal absorbs at or near those wavelengths.", "Sunlight (AM1.5G) offers 16.2 mA/cm² above the band gap of 1.93 eV, of which a film 500 nm thick on a mirror, with no reflection at its front, absorbs 11.8 by direct transitions. With only the radiative loss of a perfect absorber with that gap, a film's efficiency would be 17.7%.", "Spin–orbit coupling, which is left out, narrows the least direct gap by 0.27 eV, and may move the onsets by as much. The absorption at 589 nm could then be much stronger."]}, "run_times": {"this_property": ["HSE06 single point with band energies (5 atoms, 147 k-points, bands at 10 k-points): 14 s on 16 vCPUs (AMD EPYC).", "r²SCAN+rVV10 single point with independent-particle optics (5 atoms, 147 k-points, 44 bands, k·p interpolation between the k-points): 21 s on 4 vCPUs (Intel Xeon).", "r²SCAN+rVV10 single point with independent-particle optics (5 atoms, 147 k-points, 1 k-point for the optics, 10 empty bands): 15 s on 4 vCPUs (Intel Xeon).", "Together these used 6.1 vCPU-minutes."]}}